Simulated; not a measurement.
{"formula": "BiWO2", "space_group": "R-3m", "property": "vacancy", "of": {"defect": "W vacancy", "charge": 0}, "method": {"name": "r²SCAN+U (U = 3 eV on W) supercell, relaxed in a fixed cell", "program": "dft", "known_error": ""}, "notes": ["It is in an antiferromagnetic supercell of 64 atoms that repeats every 9.7 Å.", "No start put an electron or a hole on a chosen atom, so a lower state in which one is trapped may have been missed.", "With a U, the energy of elemental W has a shift that is fitted to measured formation enthalpies.", "The values leave out spin–orbit coupling.", "The remaining notes are on the crystal's structure and ground state.", "The magnetic orders were compared without spin–orbit coupling, which is strong on W, and can change which is lowest.", "r²SCAN+U can choose the wrong magnetic order, or give one to a crystal that really has none."], "caution": "The crystal's structure or ground state is in some doubt; see the notes after the results.", "values": {"formation_energy_with_its_atom_put_in_its_element_eV": -0.38, "the_same_with_no_atom_moved_eV": 3.87, "element_as": "W's fitted energy", "change_of_net_moment_muB": 2.9}, "structure": {"cell": {"a": 3.384, "c": 19.896}, "sites": [["Bi", "3a", 0, 0, 0], ["W", "3b", 0, 0, 0.5], ["O", "6c", 0, 0, 0.1203]], "relaxed_in": "r²SCAN+U (U = 3 eV on W)", "starting_structure": "a calculated one from the Alexandria database"}, "ground_state": {"method": "r²SCAN+U", "program": "dft", "energy_above_hull_meV_per_atom": 305, "magnetic_order": "antiferromagnetic", "kind_of_order_is_decided_in_this_method": false}, "notes_on_the_results": {"notes": ["Since its energy is below zero, the perfect crystal would give up some W to the element. The energy with no atom moved is rough, since it adds the gain by relaxing as found on the relaxation's coarser k-points.", "Relaxing moves the nearest atoms: 6 O by 0.31 to 0.52 Å outwards. The distances that shorten by 0.4 Å or more, to under 3.6 Å, are 2 O–W from 3.99 to 3.54 Å and 8 O–O from 3.38 to 2.93 Å.", "The final run's finer k-points raised the vacancy's energy by 0.11 eV, which is included. The vacancy is set against the supercell relaxed without it, which lies 0.04 eV above the undistorted crystal. A learned potential (PET-OMat) gave DFT its first guess, and found no other low minimum by pushing the atoms around this vacancy. From the undistorted crystal, DFT reached the same energy.", "The remaining notes are on the crystal's structure and ground state.", "The magnetic order is undecided, since the lowest states are too close to rank with confidence.", "In its magnetic order, a distortion strains the crystal by up to 0.5% and shifts atoms by up to 0.02 Å, which is averaged out in the structure that is given.", "A U works against bonds between atoms of Mo or W, and favours moments in their place. In this crystal, atoms of Mo or W have moments, and their polyhedra share edges or faces. Not all such neighbours really bond. But if these do, their moments, their couplings and the gap may be false, and a form with shorter bonds may be more stable. An oxide may also seem much more stable than it is: of 36 with such moments, the U lowered the energy above the hull in 28, and by over 100 meV per atom in 11.", "The crystal comes out as a metal with its U, which suits insulators: a U favours moments, and an order of charges or orbitals that would open a gap can be missed.", "Spin–orbit coupling takes the ground state's density of states at the Fermi level from 0.13 to 0.17 per eV per atom."]}, "run_times": {"this_property": ["The learned potential PET-OMat, relaxations of a supercell with a vacancy (63 atoms, 1 defect position): 58 s on 16 vCPUs (AMD EPYC).", "r²SCAN+U relaxation in a fixed cell, 3 runs (18 k-points, spin-polarised): from 2.4 min (64 atoms, 5 steps) to 8.1 min (63 atoms, 15 steps) on 16 vCPUs, summing to 13 min.", "r²SCAN+U single point, 5 runs (spin-polarised): from 11 s (16 atoms, 72 k-points) to 11 min (63 atoms, 147 k-points) on 16 vCPUs, summing to 22 min.", "Together these used 9.5 vCPU-hours.", "Its runs, timed or not, include those on the perfect crystal, but not any shared ones behind its element's energy."]}}